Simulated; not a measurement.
{"formula": "MnCO3", "space_group": "R-3c", "property": "a structure, formation energy and energy above competing phases from up to four learned potentials", "method": {"name": "a look by learned potentials, starting from the crystal as relaxed in r²SCAN+U (U = 1.7 eV on Mn)", "program": "UPET 0.3.1; MACE 0.3.16; ASE 3.30", "run_in": "the learned potential PET-OMATPES", "as_run": ["Learned potentials relaxed the crystal again, with its symmetry kept, so the structure and all values here come from their relaxations and not from DFT's. They give no moments and no gap. This is PET-OMATPES's structure."], "in_general": "Up to four learned potentials, and not DFT, relax the crystal, its elements and its likeliest competing phases: PET-MAD 1.6 and PET-OMATPES, which learned r²SCAN, and PET-OMat and MACE-MPA-0, which learned PBE. The first that suits it gives the values. None has dispersion or tells magnetic orders apart. For nine in ten dense, nonmagnetic crystals, volume was within 1% of r²SCAN's, and energy above competing phases within 25 meV per atom. ASE relaxes each structure, and our own scripts compare their energies. A gas is taken as a solid, with a fixed correction to r²SCAN's gas in the potentials that learned that functional."}, "notes": ["potential | learned from | space group | volume (Å³ per atom) | formation energy (eV per atom) | height above the lowest mixture (meV per atom) | height above the formula's lowest other listed structure (meV per atom)", "PET-OMATPES learned plain r²SCAN, with no Hubbard U and no fitted references, so its energies aren't on the scale of a ground state in r²SCAN+U.", "Fixed settings of the potentials' relaxations of a crystal and its competing phases, unless a run says otherwise: BFGS moves the atoms and the cell together, in steps of up to 0.15 Å, until the forces are under 0.003 eV/Å or ten energies in a row lie within 0.04 meV per atom. It stops after 300 steps, or fewer in a cell of over 20 atoms, and has then settled only if its energy moved by under 2 meV per atom in the last fifth of those steps."], "caution": "Some of these results are doubtful; see the notes after them.", "structure": {"cell": {"a": 4.788, "c": 15.629}, "sites": [["Mn", "6b", 0, 0, 0], ["C", "6a", 0, 0, 0.25], ["O", "18e", 0.2686, 0, 0.25]], "relaxed_in": "r²SCAN+U (U = 1.7 eV on Mn)", "starting_structure": "a measured one from the Crystallography Open Database"}, "values": {"volume_in_a_learned_potential_at_its_own_relaxed_structure_in_Å³_per_atom": 10.22, "formation_energy_in_a_learned_potential_at_its_own_relaxed_structures_in_eV_per_atom": -1.73, "energy_above_competing_phases_in_a_learned_potential_at_its_own_relaxed_structures_in_meV_per_atom": -102}, "notes_on_the_results": {"notes": ["Learned potentials relaxed the crystal again, with its symmetry kept, so the structure and all values here come from their relaxations and not from DFT's. They give no moments and no gap. This is PET-OMATPES's structure.", "Relaxed MnCO₃: space group R-3c, 10 atoms in the primitive cell, 10.22 Å³ per atom, 3.73 g/cm³", "{\"group\": \"R-3c\", \"cell\": {\"a\": 4.78, \"c\": 15.5}, \"sites\": [[\"Mn\", \"6b\", 0, 0, 0], [\"C\", \"6a\", 0, 0, 0.25], [\"O\", \"18e\", 0.2701, 0, 0.25]]}", "Neighbours: Mn has 6 O at 2.19 Å [MnO₆ octahedron]. C has 3 O at 1.29 Å. O has 1 C at 1.29 Å and 2 Mn at 2.19 Å. The shortest Mn–Mn distance is 3.78 Å.", "PET-OMATPES | r²SCAN | R-3c | 10.22 | −1.730 | −102 | −31", "PET-OMat | PBE | R-3c | 10.77 | not given | not given | −29", "MACE-MPA-0 | PBE | R-3c | 10.99 | not given | not given | −23", "Each potential's energies are on its own scale. It relaxed the elements too, and the listed phases that were likeliest to compete: 9 compounds of other formulas and one other structure of this formula. In PET-OMATPES the energy above these competing phases is −102 meV per atom, which is the height above the mixture.", "PET-MAD is left out, since it learned from calculations without spin. PET-OMat and MACE-MPA-0 learned the oxides and fluorides of Mn with a Hubbard U and the metal without, so those energies can't be compared. Given the above, the following numbers count as no result, and can be far off. PET-MAD gave a volume of 8.32 Å³ per atom, a formation energy of −1.260 eV per atom, a height of 119 meV per atom above the lowest mixture and a height of −140 meV per atom above the formula's lowest other listed structure. PET-OMat gave a formation energy of −1.256 eV per atom and a height of −148 meV per atom above the lowest mixture. MACE-MPA-0 gave a formation energy of −1.203 eV per atom and a height of −149 meV per atom above the lowest mixture.", "In PET-OMATPES, the lowest mixture is 50% Mn₂O₃ (from the Materials Project, space group Pa-3, relaxed from Pbca), 45% CO₂ (from Alexandria, space group Pa-3) and 5% elemental C (space group P6_3/mmc), by atoms. In PET-OMat and MACE-MPA-0, it is 60% CO₂ (from Alexandria, space group Pa-3), 35% Mn₃O₄ (space group I4_1/amd) and 5% elemental Mn (space group I-43m), by atoms. In PET-MAD, it is 50% Mn₂O₃ (space group Ia-3), 45% CO₂ (from Alexandria, space group Pa-3) and 5% elemental C (space group P6_3/mmc), by atoms. In each potential, the formula's lowest other listed structure is MnCO₃ (from the Materials Project, space group P2/c).", "Relaxing the crystal took 13 steps in PET-OMATPES (from PET-OMat's result), 13 steps in PET-OMat and 13 steps in MACE-MPA-0."]}, "run_times": {"this_calculation": ["The learned potentials MACE-MPA-0, PET-MAD, PET-OMat and PET-OMATPES, relaxation in each, 17 runs: from 23 s (6 atoms) to 2.6 min (80 atoms) on 4 vCPUs, summing to 13 min."]}}